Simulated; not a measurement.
{"formula": "Hf4FeCo3", "space_group": "I4/mmm", "property": "plasma frequency and Fermi velocity", "method": {"name": "r²SCAN", "program": "The DFT code and BoltzTraP2 26.3.1", "known_error": "In our tests on 28 metals, its plasma frequencies missed the measured ones by 13% in the median and were mostly too high, most of all in the magnets Fe and FeSn, at 1.7 and 2.6 times the measured."}, "notes": ["BoltzTraP2 interpolated the bands from 2616 irreducible k-points. The sums over the Fermi surface are at 300 K, without spin–orbit coupling. The plasma frequency is Drude's, unscreened. All electrons are taken to have one mean free path λ, which isn't calculated. Correlations that make electrons heavier are left out.", "These are the figures of the magnetic order that is given, and can change much with that order.", "The remaining notes are on the crystal's structure and ground state.", "r²SCAN puts the magnetic metals Cr, Fe and Co too low in energy beside many of their compounds, so one that has been made can seem unstable, most of all where that element is among its competing phases.", "r²SCAN can give a metal moments that are too large, or that the real one lacks, and can choose the wrong order."], "structure": {"cell": {"a": 4.473, "c": 12.644}, "sites": [["Hf", "8g", 0, 0.5, 0.1241], ["Fe", "2a", 0, 0, 0], ["Co", "2b", 0, 0, 0.5], ["Co", "4e", 0, 0, 0.2506]], "relaxed_in": "r²SCAN", "starting_structure": "a calculated one from the Alexandria database"}, "values": {"plasma_frequency_eV": 4.11, "rms_fermi_velocity_1e5_m_per_s": 4.99, "resistivity_times_mean_free_path_1e-16_ohm_m2": 15.3, "lowest_plasma_frequency_eV": 4.05, "highest_plasma_frequency_eV": 4.14, "resistivity_times_mean_free_path_along_best_axis_1e-16_ohm_m2": 15.0, "resistivity_times_mean_free_path_along_worst_axis_1e-16_ohm_m2": 15.9, "spin_polarisation_of_current_percent": 64}, "ground_state": {"method": "r²SCAN", "program": "dft", "energy_above_hull_meV_per_atom": 7, "magnetic_order": "ferromagnetic"}, "notes_on_the_results": {"notes": ["The plasma frequency is 4.14 eV in the ab plane and 4.05 along c, with a root mean square of 4.11.", "The resistivity times λ is 15.0 × 10⁻¹⁶ Ω m² in the ab plane and 15.9 along c, with a harmonic mean of 15.3.", "The mean plasma frequency is 3.73 eV for the majority spin and 1.75 eV for the minority spin, which add in squares. In these sums the two spins have 0.33 and 0.08 states per eV and atom, with root-mean-square velocities of 5.02 and 4.83 × 10⁵ m/s. With one relaxation time, the current's spin polarisation is 64%, in favour of the majority spin."]}, "run_times": {"this_property": ["r²SCAN single point with band energies, 13 runs (8 atoms, 800 k-points, spin-polarised): from 23 s (bands at 65 k-points) to 68 s (bands at 654 k-points) on 16 vCPUs, summing to 9.3 min.", "BoltzTraP2, band interpolation and Boltzmann transport, 5 runs (8 atoms, 12 bands): from 8 s (65 irreducible k-points) to 54 s (2,616 irreducible k-points) on 4 vCPUs (AMD EPYC), summing to 97 s.", "Together these used 2.6 vCPU-hours."]}}